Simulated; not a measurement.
{"formula": "MnNiIr2", "space_group": "P4/mmm", "property": "magnetic ground state among collinear orders", "method": {"name": "r²SCAN", "program": "dft", "known_error": "On metals of V to Ni other than oxides and halides in our tests, it told rightly whether a magnet has a net moment or is an antiferromagnet in 82 of 96, made strong magnets' net moments 14% too large on average, and gave moments to 13 of 22 that have no magnetic order. Its competing phases and elements may have used any of our builds. Put on one zero, their energies agreed within 0.13 meV per atom in nine of ten, but about one magnetic run in fifty ended in another state."}, "notes": ["The moments are spins alone, and a site's is that within a sphere whose radius is about 0.4 of its atom's shortest bond.", "The values with spin–orbit coupling rest on a further run, with no atom moved and the spins started along c. All the others leave it out.", "The polarisation is averaged over about 0.1 eV.", "Moments that are too large can reverse the polarisation's sign, as they do in iron.", "In our tests r²SCAN made most magnetic metals' net moments too large, a few by over half. A weak moment can be several times too large, and even a large one may not be real."], "caution": "Some of these results are doubtful; see the notes after them.", "structure": {"cell": {"a": 3.799, "c": 3.589}, "sites": [["Mn", "1a", 0, 0, 0], ["Ni", "1c", 0.5, 0.5, 0], ["Ir", "2e", 0, 0.5, 0.5]], "relaxed_in": "r²SCAN", "starting_structure": "a calculated one from the Alexandria database"}, "values": {"magnetic_order": "ferromagnetic", "kind_of_order_is_decided_in_this_method": true, "net_moment_μB_per_formula_unit": 3.15, "magnetisation_T": 0.71, "site_moments_μB": {"Mn": 3.32, "Ni": 0.08, "Ir": -0.1}, "spin_polarisation_at_fermi_level_percent": 40, "with_spin_orbit": {"sizes_of_spin_moments_μB": {"Mn": 3.32}, "net_spin_moment_μB_per_formula_unit": 3.16}, "without_it_on_the_same_k_points": {"sizes_of_spin_moments_μB": {"Mn": 3.32}, "net_spin_moment_μB_per_formula_unit": 3.16}, "list_of_orders": [{"order": "parallel spins", "energy_meV_per_magnetic_atom": 0}, {"order": "spins opposed in none of the Mn–Mn pairs at 3.59 Å and 1/4 at 3.80 Å", "energy_meV_per_magnetic_atom": 9.1}, {"order": "spins opposed in none of the Mn–Mn pairs at 3.59 Å and half at 3.80 Å", "energy_meV_per_magnetic_atom": 40}, {"order": "spins opposed in all of the Mn–Mn pairs at 3.59 Å and half at 3.80 Å", "energy_meV_per_magnetic_atom": 67}]}, "ground_state": {"method": "r²SCAN", "program": "dft", "energy_above_hull_meV_per_atom": 40}, "notes_on_the_results": {"notes": ["By their coarse meshes of k-points, the list's energies can be several meV off.", "This is the lowest state found from seven collinear starts. The list's distances and energies, per Mn, are from rougher runs with fewer k-points, on the structure relaxed from parallel spins. With the two compared states relaxed and with the full k-points, the best other state lies 6.1 meV per Mn higher. The best other state turns over less often than the simplest orders do, as with two layers up and two down, or unevenly, as with one spin in four. Against parallel spins, the lowest of the simplest lies at +42 meV per Mn with the full k-points. The list leaves out further states, from +103 up."]}}